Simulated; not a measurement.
{"formula": "K2Li2PaTe4", "space_group": "C2/m", "property": "orbital make-up of the electronic states", "method": {"name": "r²SCAN+rVV10, with Löwdin's projections of the states", "program": "our DFT code", "known_error": "In our tests on 61 crystals, our DFT code and VASP agreed within 0.05 eV on a centre and 1 point on a share nine times in ten, but another choice of orbitals often changes a share by 10 to 60% of itself, and typically moves a centre by 0.1 eV, or by 0.3 for an early metal's d and 0.7 for a metal's p."}, "notes": ["Our DFT code projects the states on free atoms' orbitals, made orthogonal by Löwdin's method, and our own script averages over energy, so counts and shares are approximate.", "A shell's centre is the mean energy of the middle 80% of its filled states, over all its element's atoms, and its marks are the means around their 10% and 90% points. Its count includes its share of the bonds, so a formally empty shell has one too.", "Energies are from the valence-band top, and states are counted down to −12 eV, or −17 for K 3p, Pa 6d, Te 5s and Te 5p. A shell may have gaps between its marks, so its centre is a mean and needn't be a level. Weight in a distant band can pull a mark far out, and the centre too.", "In reality the 5f states of Pa are much changed by spin–orbit coupling and by correlation, which are left out, so their figures are only a rough guide.", "The shares of the highest filled and the lowest empty state are means over any states that are degenerate with them. Those within 0.3 eV can differ, since a flatter band nearby can outweigh that state.", "The rest of the states lies in shells that aren't named, such as most elements' outer s, or in no orbital, as between the atoms. Most metals' empty p shells aren't projected on, so their neighbours' counts and shares take in part of that weight.", "The d shell of Pa is wide enough to take in part of the neighbours' states, so its weight in the filled states can be too high.", "These states are calculated without spin–orbit coupling, which would split Te 5p.", "The remaining notes are on the crystal's structure and ground state.", "Few compounds of Pa have been made, so a missing competing phase is likelier than usual.", "A partly filled 5f shell has several states in r²SCAN, and a calculation can end in one that is up to 0.1 eV per atom above the lowest, with another gap and another ranking of the magnetic orders.", "With moments on an open 5f shell, the gap in r²SCAN+rVV10 was typically one to two thirds of HSE06's in our tests, both without spin–orbit coupling, which may narrow them.", "With spin–orbit coupling a gap in r²SCAN+rVV10 is usually too narrow, so it needn't be nearer the real one than the gap without.", "r²SCAN+rVV10 can choose the wrong magnetic order, or give one to a crystal that really has none."], "caution": "The crystal's structure or ground state is in some doubt; see the notes after the results.", "structure": {"cell": {"a": 16.434, "b": 4.534, "c": 8.285, "beta": 110.71}, "sites": [["K", "4i", 0.1373, 0, 0.5639], ["Li", "4i", 0.317, 0, 0.0095], ["Pa", "2a", 0, 0, 0], ["Te", "4i", 0.1994, 0, 0.1876], ["Te", "4i", 0.4851, 0, 0.2452]], "relaxed_in": "r²SCAN+rVV10", "starting_structure": "a calculated one from the Alexandria database"}, "values": {"filled_shells": {"K 3p": {"electrons_per_atom": 6.0, "centre_eV": -14.57, "lower_mark_eV": -14.6, "upper_mark_eV": -14.5}, "Pa 6d": {"electrons_per_atom": 2.5, "centre_eV": null, "lower_mark_eV": null, "upper_mark_eV": -1.9}, "Pa 5f": {"electrons_per_atom": 1.8, "centre_eV": -0.7, "lower_mark_eV": -2.3, "upper_mark_eV": 0.0}, "Te 5s": {"electrons_per_atom": 1.7, "centre_eV": -10.68, "lower_mark_eV": -11.1, "upper_mark_eV": -10.0}, "Te 5p": {"electrons_per_atom": 4.8, "centre_eV": -2.25, "lower_mark_eV": -3.4, "upper_mark_eV": -1.3}}, "shares_within_0.3_eV_of_the_valence_band_top_percent": {"Pa 5f": 99, "Te 5p": 1}, "shares_within_0.3_eV_of_the_conduction_band_bottom_percent": {"Pa 5f": 80, "Pa 6d": 9, "Te 5p": 7, "Te 5s": 1, "the rest": 4}, "shares_of_the_highest_filled_state_percent": {"Pa 5f": 99, "Te 5p": 1}, "shares_of_the_lowest_empty_state_percent": {"Pa 5f": 79, "Pa 6d": 15, "Te 5p": 3, "Te 5s": 1, "the rest": 3}}, "ground_state": {"method": "r²SCAN+rVV10", "program": "our DFT code", "energy_above_hull_meV_per_atom": 0, "magnetic_order": "antiferromagnetic"}, "notes_on_the_results": {"notes": ["Part of Pa 6d lies far down, among the s bands, which pull its lower mark down to −10.7 eV, and can pull its centre too, which comes out at −3.63 eV, so neither is given as a value.", "The highest energy at which K 3p holds most of the states is −14.49 eV, and the next band begins 3.05 eV above that.", "The remaining notes are on the crystal's structure and ground state.", "The ground state's moments on protactinium are the spins alone, without the orbital moments that spin–orbit coupling brings. The real moments on protactinium, and their order, may be quite different, or they may vanish."]}, "run_times": {"this_property": ["Our DFT code, r²SCAN+rVV10 single point with density of states (18 atoms, 4×4×4 k-mesh, 392-point k-mesh for the density of states, spin-polarised): 5.2 min on 16 vCPUs (Intel Xeon)."]}}